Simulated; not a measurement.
{"formula": "MoIr3", "space_group": "P6_3/mmc", "property": "orbital make-up of the electronic states", "method": {"name": "r²SCAN, with Löwdin's projections of the states", "program": "our DFT code", "known_error": "In our tests on 61 crystals, our DFT code and VASP agreed within 0.05 eV on a centre and 1 point on a share nine times in ten, but another choice of orbitals often changes a share by 10 to 60% of itself, and typically moves a centre by 0.1 eV, or by 0.3 for an early metal's d and 0.7 for a metal's p."}, "notes": ["Our DFT code projects the states on free atoms' orbitals, made orthogonal by Löwdin's method, and our own script averages over energy, so counts and shares are approximate.", "A shell's centre is the mean energy of the middle 80% of its filled states, over all its element's atoms, and its marks are the means around their 10% and 90% points. Its count includes its share of the bonds, so a formally empty shell has one too.", "Energies are from the Fermi level, and states are counted down to −12 eV, or −17 for Mo 4d. A shell may have gaps between its marks, so its centre is a mean and needn't be a level. Weight in a distant band can pull a mark far out, and the centre too.", "Densities of states are of both spins, and are converged to about 5%, except beside narrow peaks and in dips. Those at the Fermi level are averaged over about 0.1 eV, so beside a steep edge they take in its tail.", "The rest of the states lies in shells that aren't named, such as most elements' outer s, or in no orbital, as between the atoms. Most metals' empty p shells aren't projected on, so their neighbours' counts and shares take in part of that weight.", "These states are calculated without spin–orbit coupling, which would split Ir 5d."], "structure": {"cell": {"a": 5.502, "c": 4.387}, "sites": [["Mo", "2c", "1/3", "2/3", 0.25], ["Ir", "6h", 0.8336, 0.6672, 0.25]], "relaxed_in": "r²SCAN", "starting_structure": "a measured one from the Crystallography Open Database"}, "values": {"filled_shells": {"Mo 4d": {"electrons_per_atom": 5.2, "centre_eV": -3.81, "lower_mark_eV": -7.0, "upper_mark_eV": -1.2}, "Ir 5d": {"electrons_per_atom": 7.8, "centre_eV": -4.12, "lower_mark_eV": -6.8, "upper_mark_eV": -1.4}}, "states_at_the_fermi_level_per_eV_per_atom": 0.53, "mean_states_per_eV_per_atom_in_ranges_from_the_fermi_level": {"−1.5 to 0 eV": 0.56, "−0.3 to 0 eV": 0.53, "0 to 0.3 eV": 0.67, "0 to 1.5 eV": 1.02}, "shares_at_the_fermi_level_percent": {"Ir 5d": 64, "Mo 4d": 30, "the rest": 6}, "states_at_the_fermi_level_per_eV_per_atom_of_its_element": {"Mo 4d": 0.64, "Ir 5d": 0.45}}, "ground_state": {"method": "r²SCAN", "program": "our DFT code", "energy_above_hull_meV_per_atom": 0, "magnetic_order": "none"}, "notes_on_the_results": {"notes": ["Within 1.5 eV of the Fermi level the density of states, per eV and atom and averaged over about 0.1 eV, is highest (1.49) at +0.80 eV. Within 1.5 eV of the Fermi level it is lowest (0.37) at −0.70 eV."]}, "run_times": {"this_property": ["Our DFT code, r²SCAN single point with density of states (8 atoms, 8×8×8 k-mesh, 2,940-point k-mesh for the density of states): 40 s on 4 vCPUs (Intel Xeon)."]}}